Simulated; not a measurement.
{"formula": "Sc7PS5", "space_group": "Cmcm", "property": "Bader charges", "method": {"name": "r²SCAN, with Bader's analysis of the density", "program": "our DFT code", "known_error": "In our tests on over 100 crystals, our DFT code's and VASP's mean charges of an element differed by 0.01 e in the median, and by about 0.3 e at most, in perchlorates, where our DFT code's match a calculation with all the electrons."}, "notes": ["Sites are numbered by element in the order of the structure's list, and are given only where an element's atoms differ by 0.05 e or more.", "A Bader charge is not an oxidation state: in a salt it's usually smaller, and in an alloy it also counts how the atoms share the space.", "Our own script averages the atoms' charges, and gives any maximum of the density on a bond between two like atoms of a non-metal or metalloid to those atoms.", "Electrons between the atoms, as in an electride, count as an atom's unless the density has a maximum there."], "caution": "The crystal's structure or ground state is in some doubt; see the notes after the results.", "structure": {"cell": {"a": 3.649, "b": 12.045, "c": 21.484}, "sites": [["Sc", "4c", 0, 0.4634, 0.25], ["Sc", "8f", 0, 0.0942, 0.6191], ["Sc", "8f", 0, 0.1899, 0.18], ["Sc", "8f", 0, 0.3616, 0.5383], ["P", "4c", 0, 0.8084, 0.25], ["S", "4a", 0, 0, 0], ["S", "8f", 0, 0.2771, 0.0726], ["S", "8f", 0, 0.4497, 0.6449]], "relaxed_in": "r²SCAN", "starting_structure": "a calculated one from the Alexandria database"}, "values": {"mean_charges_e": {"Sc": 1.5, "P": -2.25, "S": -1.65}, "charges_of_unlike_sites_e": {"Sc1": 1.44, "Sc2": 1.56, "Sc3": 1.31, "Sc4": 1.66, "S1": -1.51, "S2": -1.65, "S3": -1.71}, "mean_basin_volumes_Å3": {"Sc": 11.9, "P": 30.2, "S": 24.5}}, "ground_state": {"method": "r²SCAN", "program": "our DFT code", "energy_above_hull_meV_per_atom": 23, "magnetic_order": "ferromagnetic", "kind_of_order_is_decided_in_this_method": false}, "notes_on_the_results": {"notes": ["The remaining notes are on the crystal's structure and ground state.", "The crystal's relaxation began in space group Cmc2_1 with 26 atoms in the primitive cell, and ended within 0.03 Å of the higher symmetry of space group Cmcm.", "The magnetic order is undecided, since a rougher run with opposed spins, which are slight within the atomic spheres, ended near or below parallel spins and wasn't followed up. DFT often gives a metal weak moments that the real one lacks, so this one's may not be real."]}, "run_times": {"this_property": ["Our DFT code, r²SCAN single point with Bader charges (26 atoms, 216 k-points, spin-polarised): 2.4 min on 16 vCPUs (AMD EPYC)."]}}